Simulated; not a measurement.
{"formula": "Y6PS5", "space_group": "C2/m", "property": "Bader charges", "method": {"name": "r²SCAN, with Bader's analysis of the density", "program": "our DFT code", "known_error": "In our tests on over 100 crystals, our DFT code's and VASP's mean charges of an element differed by 0.01 e in the median, and by about 0.3 e at most, in perchlorates, where our DFT code's match a calculation with all the electrons."}, "notes": ["A Bader charge is not an oxidation state: in a salt it's usually smaller, and in an alloy it also counts how the atoms share the space.", "Our own script averages the atoms' charges, and gives any maximum of the density on a bond between two like atoms of a non-metal or metalloid to those atoms.", "Electrons between the atoms, as in an electride, count as an atom's unless the density has a maximum there."], "values": {"mean_charges_e": {"Y": 1.75, "P": -2.18, "S": -1.67}, "mean_basin_volumes_Å3": {"Y": 15.2, "P": 29.4, "S": 27.3}}, "structure": {"cell": {"a": 6.798, "b": 11.799, "c": 6.808, "beta": 109.47}, "sites": [["Y", "4i", 0.246, 0, 0.7561], ["Y", "8j", 0.2452, 0.1629, 0.2447], ["P", "2a", 0, 0, 0], ["S", "2d", 0, 0.5, 0.5], ["S", "4g", 0, 0.3331, 0], ["S", "4h", 0, 0.1681, 0.5]], "relaxed_in": "r²SCAN", "starting_structure": "a calculated one from the Alexandria database"}, "ground_state": {"method": "r²SCAN", "program": "our DFT code", "energy_above_hull_meV_per_atom": 0, "magnetic_order": "none"}, "run_times": {"this_property": ["Our DFT code, r²SCAN single point with Bader charges (12 atoms, 360 k-points): 15 s on 16 vCPUs (AMD EPYC)."]}}